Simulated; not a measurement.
{"formula": "HfSnO4", "space_group": "Cmmm", "property": "Raman spectrum", "method": {"name": "harmonic modes at Γ, from force constants, Born charges and Raman tensors by perturbation theory in r²SCAN, with Placzek's formula for a powder's areas at 532 nm and 300 K, off resonance", "program": "The DFT code, with our own scripts for the modes, their symmetries and their areas", "known_error": "In our tests on 40 insulators, half of 110 measured Raman lines were met within 1.4%, and nine in ten within 7%; the line of largest area was the one that is measured strongest in 8 of 10 crystals (whose spectra we took from memory), and no efficiency was set against a measured one."}, "notes": ["Strongest means of largest area. Widths aren't calculated, and a narrow line may stand taller.", "Only a few kinds of bond are examined in naming a mode's motion, so it may also stretch others.", "The values leave out spin–orbit coupling.", "The remaining notes are on the crystal's structure and ground state.", "The gap in r²SCAN is typically 20 to 30% too narrow, by our tests."], "caution": "Some of these results are doubtful; see the notes after them.", "values": {"lines_allowed_by_symmetry": 6, "strongest_line_cm-1": 624, "strongest_line_percent_of_area": 35, "strongest_line_efficiency_1e-9_per_cm_per_sr": 82, "total_efficiency_1e-9_per_cm_per_sr": 240, "lines": [{"frequency_cm-1": 128, "symmetry": "B1g", "area_percent_of_strongest": 2, "kinetic_energy_and_motion": "O 100%"}, {"frequency_cm-1": 392, "symmetry": "B1g", "area_percent_of_strongest": "<1", "kinetic_energy_and_motion": "O 100%"}, {"frequency_cm-1": 430, "symmetry": "B3g", "area_percent_of_strongest": 24, "kinetic_energy_and_motion": "O 100%; stretches Sn–O"}, {"frequency_cm-1": 492, "symmetry": "B2g", "area_percent_of_strongest": 88, "kinetic_energy_and_motion": "O 100%; stretches Hf–O"}, {"frequency_cm-1": 624, "symmetry": "Ag", "area_percent_of_strongest": 100, "kinetic_energy_and_motion": "O 100%; stretches Hf–O and Sn–O"}, {"frequency_cm-1": 778, "symmetry": "Ag", "area_percent_of_strongest": 72, "kinetic_energy_and_motion": "O 100%; stretches Hf–O and Sn–O"}], "optical_modes_by_where_symmetry_allows_them": {"Raman": "2Ag + 2B1g + B2g + B3g", "infrared": "3B1u + 3B2u + 3B3u"}, "mean_electronic_permittivity": 4.18}, "structure": {"cell": {"a": 6.779, "b": 6.831, "c": 3.201}, "sites": [["Hf", "2a", 0, 0, 0], ["Sn", "2c", 0.5, 0, 0.5], ["O", "4h", 0.1957, 0, 0.5], ["O", "4i", 0, 0.3062, 0]], "relaxed_in": "r²SCAN", "starting_structure": "a calculated one, made by putting other elements into a structure from the Materials Project or the Crystallography Open Database and relaxing it with the learned potential PET-OMat"}, "ground_state": {"method": "r²SCAN", "program": "dft", "energy_above_hull_meV_per_atom": 26, "magnetic_order": "none"}, "notes_on_the_results": {"notes": ["The line at 492 cm⁻¹ is 88% as strong as the strongest, so a small error could make them change places.", "In the vibration at 624 cm⁻¹, with the largest move of an atom taken as 0.1 Å, the first-order changes of length include −0.06 to +0.10 Å for Sn–O (2.06 to 2.08 Å long) and −0.06 to +0.10 Å for Hf–O (2.08 to 2.09 Å long).", "For the three strongest lines, the sites with at least 15% of the kinetic energy are: O2 (52%) and O1 (48%) in the Ag line at 624 cm⁻¹; O1 (100%) in the B2g line at 492 cm⁻¹; O1 (52%) and O2 (48%) in the Ag line at 778 cm⁻¹. An element's sites are numbered in the structure's order.", "A separate calculation of its harmonic spectrum, by frozen waves, found no imaginary mode at its own wavevectors."]}, "run_times": {"this_property": ["r²SCAN DFPT Γ-point phonons, permittivity and Born charges with their ground state (6 atoms, 128 k-points, further k-points of its own for the field's response): 26 s on 4 vCPUs (Intel Xeon 6975P-C).", "r²SCAN DFPT Raman tensors and χ⁽²⁾ with their ground state (6 atoms, 80 k-points, 490-point k-mesh for the density and further k-points of its own for the field's response): 31 s on 16 vCPUs (AMD EPYC).", "Together these used 10 vCPU-minutes."]}}